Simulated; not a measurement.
{"material": "AlN with Ca on 8.33% of the cation sites and Ge on 8.33% of the cation sites, stress-free", "series": ["AlN with 4 Ca on cation sites and 4 X on cation sites, in a cell of 48 formula units, stress-free: the element X changes", "AlN with 4 X on cation sites and 4 Ge on cation sites, in a cell of 48 formula units, stress-free: the element X changes", "AlN with n Ca on cation sites and n Ge on cation sites, in a cell of 48 formula units, stress-free: the number n changes"], "method": "Plane-wave PAW DFT in our DFT code, with static nuclei, in a neutral periodic cell of 48 formula units, Al40Ca4Ge4N48. Structures were searched with the learned potential PET-MAD, which also proposed the steps, and relaxed on r²SCAN+rVV10's forces at the k-point (¼, ¼, ¼). Values in r²SCAN, PBEsol and LDA are each relaxed again in that functional, on its own lattice, and HSE06's are single points on the r²SCAN+rVV10 structures. Energies, gaps and charges are taken on four k-points that include Γ, after a search for lower electronic states, which also tries spin in the main method, and in the others if the gap is narrow. A gap is between the last filled and the first empty level there, a defect's included. The smooth cutoff is centred at 570 eV, or 510 eV in HSE06. The cell's size and c/a are free, and it keeps its hexagonal shape. The cations are in one fixed quasi-random arrangement. Coordinations are Hoppe's effective ones, with their weighted bond lengths. The dopants' and vacancies' sites aren't searched again in the reversed state, so it can differ in energy. Uniform reversal is a climbing elastic band on which the columns of atoms along c are held in step. The atoms are otherwise free. A barrier is its top over the starting state. That top wasn't tested for a second unstable direction, so a lower way may lie beside it. The polarisation is half the charge that a reversal moves along c, by Berry phases. Those phases, and the images' and the reversed state's energies, are at (¼, ¼, ¼). The steepest slope is the field along c at which the band's own path would run downhill throughout. Nothing is relaxed in a field, so it only estimates the intrinsic coercive field. Real films switch by nuclei and moving walls, at lower fields. The free path holds no atoms, and its barrier depends on the cell's size. It was searched with PET-MAD, on which its way between the saddles rests. The other methods have only the saddle that is highest in the main one.", "known_errors": ["The checks against measurements give mean differences, for r²SCAN+rVV10 unless another method is named. Our marks were set beforehand. A value's is in brackets, and changes between compositions or stresses have to be within 50% of their size, with 80% going the right way.", "The polarisation, against the remanent one of AlScN, AlBN, AlYN, AlGdN, GaScN and ZnMgO films: 7% off on 15 values (mark 10%); the changes are 37% off; 6 of 6 go the right way. This met our marks.", "The steepest slope of a uniform reversal's energy against its polarisation, in stress-free cells, against alloy films' coercive fields: 4.0 times as large on 9 values (mark 50%). This missed our marks. In clamped AlScN it's 6 times. Films switch by nuclei and moving walls.", "That slope's relative changes, against those of coercive fields: the changes are 39% off; 12 of 14 go the right way. This met our marks.", "Barriers have no measured values. Other dopants weren't checked, nor the effects of vacancies.", "VASP's r²SCAN+rVV10 differs by 1% on 6 barriers (of 228 meV per formula unit on average).", "In undoped crystals, on 24 barriers (of 409 meV per formula unit on average), the differences from the RPA are 3% for r²SCAN+rVV10, 4% for r²SCAN, 8% for PBEsol, 4% for LDA and 2% for HSE06.", "The free path is searched twice, the second time harder, and the lower sound one is kept. ", "Our DFT code warns that the Berry phases' mesh is coarse, but 2×2×4 k-points changed 7 polarisations by 0.2% at most.", "Another quasi-random arrangement of the dopants changed 12 uniform barriers by 4% on average, and 19 meV per formula unit at most."], "starting_state": {"r²SCAN+rVV10": {"a_A": 3.157, "c_A": 5.06, "c_over_a": 1.603, "mean_u": 0.3815, "least_and_most_buckling_of_a_column_A": [0.41, 0.69], "volume_per_cation_site_A3": 21.83, "by_element": {"Al": {"coordination": 3.9, "bond_A": 1.894, "bader_charge_e": 2.5}, "Ca": {"coordination": 4.0, "bond_A": 2.226, "bader_charge_e": 1.42}, "Ge": {"coordination": 3.9, "bond_A": 1.886, "bader_charge_e": 2.05}, "N": {"coordination": 3.7, "bond_A": 1.899, "bader_charge_e": -2.37}}}, "gap_eV": {"r²SCAN+rVV10": 2.97, "HSE06": 3.86}}, "uniform_reversal": {"by the layered hexagonal structure": {"motion": "Each buckled layer flattens, and buckles the other way.", "barrier_meV_per_formula_unit": {"r²SCAN+rVV10": 253.3, "r²SCAN": 263.3, "PBEsol": 212.3, "LDA": 210.4, "HSE06": 252.5}, "polarisation_uC_per_cm2": {"r²SCAN+rVV10": 131.7, "r²SCAN": 131.4, "PBEsol": 130.7, "LDA": 132.8}, "steepest_slope_as_a_field_there_and_back_MV_per_cm": {"r²SCAN+rVV10": [32.8, 32.9], "r²SCAN": [34.5, 34.0], "PBEsol": [28.3, 28.1], "LDA": [28.8, 28.5]}, "reversed_state's_energy_meV_per_formula_unit": {"r²SCAN+rVV10": 3.9, "r²SCAN": 3.9, "PBEsol": 3.7, "LDA": 3.7}, "r²SCAN+rVV10": {"anions'_mean_travel_against_the_cations_A": 1.201, "effective_charge_of_an_anion_over_that_travel_e": -2.99, "images": {"charge_switched_uC_per_cm2": [0.0, 5.2, 13.1, 23.5, 36.7, 53.2, 72.6, 95.0, 121.4, 155.0, 171.1, 190.5, 209.6, 226.1, 239.5, 250.0, 257.6, 263.4], "energy_meV_per_formula_unit": [0.0, 11.0, 42.6, 89.5, 143.5, 194.2, 231.3, 249.6, 251.9, 253.5, 250.2, 233.6, 197.4, 147.4, 93.7, 46.7, 15.1, 3.9], "largest_force_left_eV_per_A": 0.08}}, "top": {"r²SCAN+rVV10": {"a_A": 3.339, "c_A": 4.273, "c_over_a": 1.28, "mean_u": 0.5198, "least_and_most_buckling_of_a_column_A": [-0.1, -0.05], "volume_per_cation_site_A3": 20.63, "by_element": {"Al": {"coordination": 4.4, "bond_A": 1.946, "bader_charge_e": 2.52}, "Ca": {"coordination": 4.9, "bond_A": 2.209, "bader_charge_e": 1.38}, "Ge": {"coordination": 4.7, "bond_A": 1.946, "bader_charge_e": 2.12}, "N": {"coordination": 4.3, "bond_A": 1.954, "bader_charge_e": -2.39}}}, "gap_eV": {"r²SCAN+rVV10": 2.66, "HSE06": 3.48}}}}, "lowest_free_path_found": {"search": "PET-MAD relaxed 10 paths, towards 1 reversed state. The one that was kept, by its r²SCAN+rVV10 top, began as the route by the layered hexagonal structure, taken by single columns. It has 20 high summits in PET-MAD, of which r²SCAN+rVV10 refined 1.", "barrier_meV_per_formula_unit": {"r²SCAN+rVV10": 79.3, "r²SCAN": 76.3, "PBEsol": 76.2, "LDA": 79.4, "HSE06": 76.1}, "r²SCAN+rVV10": {"barrier_eV_per_cell": 3.81, "barrier_over_the_lowest_uniform_one": 0.31, "columns_at_the_top": {"under a fifth of the way": 10, "on their way": 1, "over four fifths of the way": 13}}, "top": {"r²SCAN+rVV10": {"a_A": 3.17, "c_A": 5.098, "c_over_a": 1.608, "mean_u": 0.5125, "least_and_most_buckling_of_a_column_A": [-0.7, 0.7], "volume_per_cation_site_A3": 22.19, "by_element": {"Al": {"coordination": 3.9, "bond_A": 1.89, "bader_charge_e": 2.5}, "Ca": {"coordination": 4.0, "bond_A": 2.236, "bader_charge_e": 1.43}, "Ge": {"coordination": 3.9, "bond_A": 1.896, "bader_charge_e": 2.06}, "N": {"coordination": 3.7, "bond_A": 1.895, "bader_charge_e": -2.37}}}, "gap_eV": {"r²SCAN+rVV10": 2.84, "HSE06": 3.72}}}, "changes": {"from": "AlN, stress-free", "the barrier to uniform reversal by the layered hexagonal structure, in meV per formula unit": {"r²SCAN+rVV10": 27.1, "r²SCAN": 28.5, "PBEsol": 17.8, "LDA": 16.3, "HSE06": 28.9, "methods_agree_on_the_sign": "yes"}, "the barrier on the lowest free path found, in meV per formula unit": {"r²SCAN+rVV10": -15.7, "r²SCAN": -15.1, "PBEsol": -16.3, "LDA": -16.6, "HSE06": -15.9, "methods_agree_on_the_sign": "yes"}, "the polarisation that reverses by the layered hexagonal structure, in μC/cm²": {"r²SCAN+rVV10": -3.3, "r²SCAN": -3.3, "PBEsol": -3.1, "LDA": -3.2, "methods_agree_on_the_sign": "yes"}}, "r²SCAN+rVV10_structure_at_the_top_by_the_layered_hexagonal_structure": {"cell_A": [[10.017, 0.0, 0.0], [0.0, 11.566, 0.0], [0.0, 0.0, 8.546]], "fractional_positions": {"Al": "0.0017 0.0001 0.9686; 0.1638 0.2475 0.9681; 0.9991 0.1678 0.2152; 0.1630 0.4133 0.2129; 0.9957 0.0010 0.4616; 0.1636 0.2509 0.4628; 0.9980 0.1662 0.7155; 0.1559 0.4078 0.7182; 0.0023 0.5006 0.9604; 0.1578 0.7545 0.9640; 0.9989 0.6633 0.2166; 0.1641 0.9194 0.2169; 0.9989 0.5005 0.4705; 0.1558 0.7505 0.4675; 0.9965 0.6657 0.7141; 0.1576 0.9198 0.7129; 0.3292 0.9953 0.9680; 0.4986 0.2501 0.9681; 0.3312 0.1681 0.2118; 0.4977 0.4161 0.2135; 0.4982 0.2501 0.4620; 0.3303 0.1643 0.7197; 0.3282 0.4964 0.9533; 0.5039 0.7482 0.9587; 0.5003 0.9169 0.2180; 0.5109 0.7478 0.4727; 0.5067 0.9181 0.7112; 0.8340 0.2535 0.9597; 0.6658 0.1715 0.2193; 0.6727 0.9985 0.4639; 0.8337 0.2503 0.4714; 0.6671 0.1648 0.7110; 0.8384 0.4178 0.7143; 0.6701 0.5017 0.9581; 0.8405 0.7489 0.9615; 0.8357 0.9182 0.2147; 0.6726 0.5017 0.4733; 0.8381 0.7529 0.4692; 0.6797 0.6710 0.7122; 0.8381 0.9176 0.7144", "Ca": "0.3331 0.0015 0.4677; 0.5055 0.4112 0.7162; 0.3304 0.6753 0.7169; 0.6670 0.0029 0.9672", "Ge": "0.3310 0.6628 0.2139; 0.3283 0.4965 0.4787; 0.8373 0.4159 0.2155; 0.6727 0.6656 0.2181", "N": "0.9981 0.0046 0.2246; 0.1628 0.2507 0.2216; 0.9988 0.1679 0.4736; 0.1610 0.4166 0.4709; 0.9975 0.0054 0.7259; 0.1600 0.2470 0.7294; 0.9952 0.1681 0.9769; 0.1635 0.4158 0.9784; 0.9977 0.4977 0.2277; 0.1655 0.7465 0.2235; 0.9976 0.6620 0.4709; 0.1437 0.9072 0.4697; 0.9997 0.4991 0.7233; 0.1403 0.7612 0.7290; 0.9992 0.6613 0.9800; 0.1616 0.9165 0.9822; 0.3316 0.0018 0.2100; 0.4970 0.2514 0.2243; 0.3297 0.1905 0.4775; 0.5022 0.4227 0.4562; 0.3297 0.9952 0.7397; 0.5000 0.2260 0.7284; 0.3301 0.1691 0.9761; 0.4985 0.4239 0.9904; 0.3264 0.4986 0.2346; 0.5040 0.7400 0.2299; 0.3316 0.6658 0.4573; 0.5200 0.9046 0.4682; 0.3091 0.4886 0.7191; 0.5274 0.7562 0.7238; 0.3317 0.6626 0.9896; 0.4820 0.9024 0.9835; 0.6703 0.0027 0.2376; 0.8363 0.2564 0.2313; 0.6675 0.1717 0.4674; 0.8353 0.4171 0.4727; 0.6738 0.0016 0.7058; 0.8333 0.2535 0.7199; 0.6694 0.1924 0.9833; 0.8376 0.4193 0.9775; 0.6746 0.4997 0.2269; 0.8341 0.7478 0.2294; 0.6746 0.6641 0.4670; 0.8377 0.9149 0.4716; 0.6915 0.5127 0.7255; 0.8379 0.7513 0.7212; 0.6723 0.6664 0.9837; 0.8546 0.9045 0.9788"}}, "run_times": ["one route's r²SCAN+rVV10 relaxations and elastic bands in our DFT code, with starts and steps from PET-MAD (96 atoms): 2,027 s on 8 vCPUs (AMD EPYC).", "a search for paths with PET-MAD, and its r²SCAN+rVV10 saddles in our DFT code, 2 runs (96 atoms): 5,455 to 5,735 s each on 16 vCPUs (Intel Xeon).", "r²SCAN+rVV10 single points in our DFT code, with a search for lower electronic states and Bader charges (96 atoms): 630 s on 8 vCPUs (Intel Xeon).", "the phases, bands and saddle relaxed again in r²SCAN, in our DFT code, with steps from PET-MAD (96 atoms): 759 s on 8 vCPUs (Intel Xeon).", "r²SCAN single points in our DFT code, with a search for lower electronic states (96 atoms): 108 s on 8 vCPUs (AMD EPYC).", "the phases, bands and saddle relaxed again in PBEsol, in our DFT code, with steps from PET-MAD (96 atoms): 427 s on 8 vCPUs (Intel Xeon).", "PBEsol single points in our DFT code, with a search for lower electronic states (96 atoms): 91 s on 8 vCPUs (AMD EPYC).", "the phases, bands and saddle relaxed again in LDA, in our DFT code, with steps from PET-MAD (96 atoms): 423 s on 8 vCPUs (AMD EPYC).", "LDA single points in our DFT code, with a search for lower electronic states (96 atoms): 66 s on 8 vCPUs (AMD EPYC).", "HSE06 single points in our DFT code, with a search for lower electronic states (96 atoms): 33 s on one H100.", "r²SCAN+rVV10 single points in our DFT code, with a search for lower electronic states and Berry phases (96 atoms): 262 s on 8 vCPUs (Intel Xeon).", "r²SCAN single points in our DFT code, with a search for lower electronic states and Berry phases (96 atoms): 149 s on 8 vCPUs (AMD EPYC).", "PBEsol single points in our DFT code, with a search for lower electronic states and Berry phases (96 atoms): 425 s on 8 vCPUs (Intel Xeon).", "LDA single points in our DFT code, with a search for lower electronic states and Berry phases (96 atoms): 121 s on 8 vCPUs (AMD EPYC)."]}